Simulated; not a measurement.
{"formula": "GaTe", "space_group": "C2/m", "property": "sound speeds, the Debye temperature, and rough estimates of the thermal conductivity", "method": {"name": "Christoffel's equation for sound, starting from the crystal as relaxed in vdW-DF2", "program": "VASP 6.6.1", "run_in": "vdW-DF2", "by_quantity": ["Debye temperature, longitudinal speed of sound, transverse speed of sound: vdW-DF2, from the elastic constants"], "in_general": "The elastic constants, from strained cells in the ground state's own method, give the speeds and the Debye temperature. Cahill's model gives the conductivity of a glass, and Slack's formula a rough one for the crystal, with no scattering calculated and the anharmonicity guessed from Poisson's ratio. In our test on 51 measured crystals, with r²SCAN's elastic constants, Slack's was typically off by a factor of 2.6, either way. The ground state's own program gives the stresses. Our own scripts fit the elastic constants to them, and apply the published formulas."}, "structure": {"cell": {"a": 18.284, "b": 4.316, "c": 10.995, "beta": 104.11}, "sites": [["Ga", "4i", 0.0631, 0, 0.0809], ["Ga", "4i", 0.262, 0, 0.7022], ["Ga", "4i", 0.3655, 0, 0.5846], ["Te", "4i", 0.0389, 0, 0.3262], ["Te", "4i", 0.3381, 0, 0.3247], ["Te", "4i", 0.3446, 0, 0.9516]], "relaxed_in": "vdW-DF2", "starting_structure": "a measured one from the Crystallography Open Database"}, "values": {"longitudinal_sound_speed_of_a_polycrystal_in_km/s": 2.63, "shear_sound_speed_of_a_polycrystal_in_km/s": 1.51, "Debye_mean_of_the_sound_speeds_in_km/s": 1.6, "highest_sound_speed_in_any_direction_in_km/s": 3.4, "lowest_sound_speed_in_any_direction_in_km/s": 1.02, "acoustic_impedance_of_a_polycrystal_in_MRayl": 12.3, "Debye_temperature_from_the_elastic_constants_in_K": 145, "least_lattice_thermal_conductivity_at_300_K_by_Cahill's_model_in_W/(m_K)": 0.29, "lattice_thermal_conductivity_at_300_K_by_Slack's_formula_in_W/(m_K)": 0.9}, "notes_on_the_results": {"notes": ["Sound, from the elastic constants by VASP's vdW-DF2: in a polycrystal 2.63 km/s lengthwise and 1.51 in shear, from a bulk modulus of 18.2 GPa, a shear modulus of 10.6 GPa and a density of 4.67 g/cm³. Its acoustic impedance is 12.3 MRayl.", "The three waves' speeds in km/s are 2.25, 1.64 and 1.34 along a; 3.40, 1.94 and 1.02 along b; 2.89, 1.33 and 1.23 along c. Over all directions they range from 1.02 to 3.40.", "Debye temperature: 145 K, from a mean speed of 1.60 km/s, which is over the single crystal's directions and weights the slowest waves most.", "Cahill's model gives 0.29 W/(m K) at 300 K for the conductivity that its lattice would have as a glass, which is roughly the least that it could have.", "Slack's formula gives 0.86 W/(m K) at 300 K, for 12 atoms in the primitive cell and a Grüneisen parameter of 1.52, which is only guessed from Poisson's ratio, 0.25. No scattering of phonons was calculated."]}, "run_times": {"this_calculation": ["The learned potential PET-OMat, finite-difference Hessian to precondition DFT's relaxation, 9 runs (12 atoms): 9 to 12 s each on 4 vCPUs, summing to 1.7 min.", "VASP, vdW-DF2 relaxation in a fixed cell for the elastic constants, 9 runs (12 atoms, 144 k-points): from 5.1 min (2 steps) to 14 min (3 steps) on 16 vCPUs, summing to 72 min.", "VASP, vdW-DF2 single point for the elastic constants (12 atoms, 144 k-points): 3.3 min on 16 vCPUs (AMD EPYC).", "Together these used 20 vCPU-hours."]}}